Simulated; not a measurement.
{"formula": "Zn2MoO4(TeO3)", "space_group": "P2_1", "property": "lattice thermal conductivity", "of": {"temperature_K": 300}, "method": {"name": "the phonons' Boltzmann equation with three-phonon, four-phonon and isotope scattering, and wave-like tunnelling between branches, on forces from r²SCAN", "program": "The DFT code, phono3py 4.13 and FourPhonon 1.3, with our own scripts for the force constants", "known_error": "In our test of r²SCAN near 300 K on 7 crystals with such strongly damped phonons, it was typically a factor of 1.4 from the measured value, and mostly too low."}, "notes": ["The conductivity is a mean over directions, for the perfect lattice as it is at 0 K, whether or not that survives to this temperature.", "The force constants were fitted to the forces in 142 randomly displaced supercells, with Born charges found by perturbation theory with r²SCAN.", "The strongest bonds set the cubic forces' share, which says little of a loosely held atom.", "The carriers' medians are weighted by the heat that each mode carries, and that of the free path needn't be the product of the other two. These medians follow whichever modes still carry the heat, so more scattering can raise them.", "Branches are counted from the lowest at each wavevector.", "The phonons' mesh has 315 wavevectors, and a listed mode's share of the heat is that of all its equivalent wavevectors together. The modes nearest Γ also stand for the longer waves that the mesh misses, so their shares, and those of the lowest frequencies, depend on the mesh. The four-phonon rates are sampled at random, so the lifetime and share of a mode that is scattered mostly that way can be far off.", "Tunnelling between branches is in the conductivity, and is left out of the shares of the heat and of the medians.", "The grains' walls are taken to scatter every phonon. The values by axis within one grain have the bulk crystal's tunnelling.", "An element's sites are numbered in the order in which the structure lists them.", "Wavevectors q are in the reciprocal axes of the conventional cell.", "The values leave out spin–orbit coupling.", "The remaining notes are on the crystal's structure and ground state.", "In a wide-gap oxide of Ti, V, Nb, Ta, Mo or W, the gap in r²SCAN is typically 0 to 15% below the measured edge of absorption, by our tests."], "caution": "Some of these results are doubtful; see the notes after them.", "structure": {"cell": {"a": 5.163, "b": 8.43, "c": 7.267, "beta": 99.53}, "sites": [["Zn", "2a", 0.0233, 0, 0.2616], ["Zn", "2a", 0.4476, 0.176, 0.9859], ["Mo", "2a", 0.4227, 0.67, 0.4832], ["Te", "2a", 0.0141, 0.8886, 0.8574], ["O", "2a", 0.1882, 0.346, 0.954], ["O", "2a", 0.2057, 0.6972, 0.8689], ["O", "2a", 0.2212, 0.5204, 0.5522], ["O", "2a", 0.2454, 0.8484, 0.4473], ["O", "2a", 0.2522, 0.9891, 0.0487], ["O", "2a", 0.2872, 0.1935, 0.3453], ["O", "2a", 0.4966, 0.1096, 0.7337]], "relaxed_in": "r²SCAN", "starting_structure": "a measured one from the Crystallography Open Database"}, "values": {"conductivity_W_per_m_K": 1.4, "conductivity_by_axis_W_per_m_K": {"a": 1.7, "b": 1.3, "c": 1.3}, "isotopically_pure_conductivity_W_per_m_K": 1.4, "conductivity_in_100_nm_grains_W_per_m_K": 1.2, "conductivity_by_axis_within_one_100_nm_grain_W_per_m_K": {"a": 1.4, "b": 1.1, "c": 1.1}, "frequency_below_which_heat_is_carried_in_100_nm_grains_cm-1": {"50%": 42, "90%": 183}, "percent_of_heat_by_the_lowest_three_branches_in_100_nm_grains": 69, "lattice_thermal_diffusivity_mm2_per_s": 0.64, "isochoric_heat_capacity_MJ_per_m3_K": 2.25, "heat_carriers": {"median_free_path_nm": 16, "median_speed_km_per_s": 2.1, "median_lifetime_ps": 6.4, "percent_of_heat_capacity_that_carries_half_the_heat": 0.55}, "frequency_below_which_heat_is_carried_cm-1": {"50%": 37, "90%": 145}, "percent_of_heat_by_frequency_cm-1": {"0 to 50": 69, "50 to 100": 18, "100 to 150": 4, "150 to 200": 3, "200 to 250": 1, "250 to 300": 1, "300 to 350": 1, "over 350": 4}, "percent_of_heat_by_branch": {"1": 27, "2": 27, "3": 21, "4": 3, "5": 3, "6": 1, "7 to 66": 17}, "modes_that_carry_the_most_heat": [{"branch": 3, "at": "q = (0, 0, 1/7)", "equivalent_wavevectors": 2, "frequency_cm-1": 29, "speed_km_per_s": 4.2, "lifetime_ps": 17, "percent_of_heat": 3.7}, {"branch": 3, "at": "q = (1/9, 0, 0)", "equivalent_wavevectors": 2, "frequency_cm-1": 36, "speed_km_per_s": 4.6, "lifetime_ps": 12, "percent_of_heat": 3.4}, {"branch": 2, "at": "q = (1/9, 0, 0)", "equivalent_wavevectors": 2, "frequency_cm-1": 17, "speed_km_per_s": 2.3, "lifetime_ps": 39, "percent_of_heat": 3.0}, {"branch": 1, "at": "q = (0, 1/5, 0)", "equivalent_wavevectors": 2, "frequency_cm-1": 17, "speed_km_per_s": 2.2, "lifetime_ps": 36, "percent_of_heat": 2.9}, {"branch": 1, "at": "q = (1/9, 1/5, 0)", "equivalent_wavevectors": 4, "frequency_cm-1": 21, "speed_km_per_s": 2.0, "lifetime_ps": 21, "percent_of_heat": 2.2}, {"branch": 3, "at": "q = (1/9, 1/5, 0)", "equivalent_wavevectors": 4, "frequency_cm-1": 45, "speed_km_per_s": 3.9, "lifetime_ps": 5.4, "percent_of_heat": 2.1}, {"branch": 2, "at": "q = (1/9, 0, −1/7)", "equivalent_wavevectors": 2, "frequency_cm-1": 21, "speed_km_per_s": 2.3, "lifetime_ps": 28, "percent_of_heat": 2.0}, {"branch": 1, "at": "q = (0, 1/5, 1/7)", "equivalent_wavevectors": 4, "frequency_cm-1": 20, "speed_km_per_s": 1.9, "lifetime_ps": 22, "percent_of_heat": 2.0}], "heat_capacity_weighted_anharmonic_linewidth_percent_of_frequency": 4.2, "cubic_forces_at_classical_thermal_displacements_percent_of_harmonic": 15, "four_phonon_percent_of_heat_carrying_phonons_scattering": 16, "tunnelling_percent_of_conductivity": 26}, "ground_state": {"method": "r²SCAN", "program": "dft", "energy_above_hull_meV_per_atom": 0, "magnetic_order": "none"}, "notes_on_the_results": {"notes": ["The conductivity would be 15% higher without four-phonon scattering, and unchanged in the relaxation-time approximation.", "Our own correction for the longest sound waves, which phono3py's mesh samples poorly, gives 13% of the conductivity.", "Tunnelling isn't calculated again for the mean values without four-phonon scattering, with one isotope of each element and in grains, but is held at 0.37 W/(m K).", "By the fitted force constants, the lowest optical mode at Γ is 64 cm⁻¹, with 34% of its kinetic energy on O, 30% on Mo, 25% on Te and 11% on Zn; and the lowest mode of the waves that double the cell, at q = (0, 0, 1/2), is 42 cm⁻¹, moving the atoms mostly along a, with 48% of its kinetic energy on Te, 24% on O and 23% on Zn (19% on Zn2).", "At 300 K its phonons are strongly damped. Heat then also shifts their frequencies, which is left out, and can change the value by a third or more.", "A separate calculation of its harmonic spectrum, by frozen waves, found no imaginary mode at its own wavevectors."]}, "run_times": {"this_property": ["Drawing of randomly displaced supercells: 3 s on 4 vCPUs (Intel Xeon).", "r²SCAN single point, 134 runs: from 10 s (66 atoms, 6 k-points) to 46 s (110 atoms, 6 k-points) on 16 vCPUs (AMD EPYC), summing to 41 min.", "r²SCAN single point, 12 runs (66 atoms, 4 k-points): 24 to 28 s each on 4 vCPUs (AMD EPYC), summing to 5.3 min.", "r²SCAN DFPT permittivity and Born charges with their ground state (22 atoms, 36 k-points, further k-points of its own for the field's response): 42 s on 16 vCPUs (Intel Xeon).", "phono3py and FourPhonon, phonon Boltzmann transport with three-phonon scattering and randomly sampled four-phonon processes, after a fit of force constants to given forces (22 atoms, 315 three-phonon q-points): 17 min on 16 vCPUs (AMD EPYC).", "Together these used 16 vCPU-hours."]}}